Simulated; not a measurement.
{"series": "Permittivity and gap: perovskite AZrO₃ with 6 Ca for A in 8 formula units, with its cations in a quasi-random order, stress-free", "what_changes": "A", "about": "These values are gathered from the members' own records, and the series may have further members that aren't given here. A pair of members is compared in the methods that have both. The methods disagree on it if two put it in opposite orders, each by more than any stated margin, and it's otherwise too close to tell if one is within that margin. Signs are counted likewise. A percentage is null where the mean size is within the margin. Agreement between methods doesn't show that they're right.", "quantities": [{"quantity": "1000 over the mean static permittivity", "methods_and_checks": ["DFT in VASP at 0 K, in small ordered cells, from structures that the learned potential PET-MAD proposed. Each functional has its own relaxations. A ferroelectric cell's permittivity is that of one frozen domain. So a dopant or strain that makes it more polar can lower it here, and yet raise it at room temperature, by bringing the Curie point nearer. No such permittivity has a check against measurements. Of the checks against measurements that bear on such cells, r²SCAN+rVV10 passed 2 and missed 1, as the members' records say. It missed the check of changes with doping and alloying. A doped cell is one arrangement in one shape of cell, either of which can decide the sign of a change."], "members": [{"member": "Ba", "note": "As the cell repeats, its remaining Ba atoms form endless rows of sites under 4 Å apart. Its own record lists a doubt."}, {"member": "Sr", "note": "As the cell repeats, its remaining Sr atoms form endless rows of sites under 4 Å apart.", "r²SCAN+rVV10": 28.5, "PBEsol": 25.8, "LDA": 29.0}]}, {"quantity": "the permittivity between fields of ±1 MV/cm along the most polarisable axis", "methods_and_checks": ["DFT in VASP at 0 K, in small ordered cells, from structures that the learned potential PET-MAD proposed. Each functional has its own relaxations. For such cells it has no check against measurements. A doped cell is one arrangement in one shape of cell, either of which can decide the sign of a change."], "members": [{"member": "Ba", "note": "As the cell repeats, its remaining Ba atoms form endless rows of sites under 4 Å apart. Its own record lists a doubt."}, {"member": "Sr", "note": "As the cell repeats, its remaining Sr atoms form endless rows of sites under 4 Å apart.", "r²SCAN+rVV10": 44.4, "PBEsol": 51.6, "LDA": 44.9}]}, {"quantity": "the gap, in eV", "methods_and_checks": ["DFT in VASP at 0 K, in small ordered cells, from structures that the learned potential PET-MAD proposed. Each functional has its own relaxations, but for the hybrids and any G₀W₀, which are on the r²SCAN+rVV10 structures. Of the checks against measurements that bear on such cells, HSE06 passed 1 and missed none, as the members' records say. A doped cell is one arrangement in one shape of cell, either of which can decide the sign of a change."], "members": [{"member": "Ba", "note": "As the cell repeats, its remaining Ba atoms form endless rows of sites under 4 Å apart. Its own record lists a doubt.", "r²SCAN+rVV10": 4.22, "PBEsol": 3.66, "LDA": 3.66, "HSE06": 5.31, "dielectric-dependent hybrid": 5.68}, {"member": "Sr", "note": "As the cell repeats, its remaining Sr atoms form endless rows of sites under 4 Å apart.", "r²SCAN+rVV10": 4.52, "PBEsol": 3.96, "LDA": 3.98, "HSE06": 5.62, "dielectric-dependent hybrid": 6.03}], "agreement": {"margin": 0.02, "all methods": {"on_each_member's_sign": {"agree": 2, "disagree": 0}, "on_each_pair's_order": {"agree": 1, "disagree": 0}}, "PBEsol against r²SCAN+rVV10": {"on_each_member's_sign": {"agree": 2, "disagree": 0}, "on_each_pair's_order": {"agree": 1, "disagree": 0}, "mean_difference": -0.56, "mean_absolute_difference_as_percent_of_the_mean_size": 12.8, "mean_absolute_difference_in_changes_between_members_as_percent_of_their_mean_size": 0.0}, "LDA against r²SCAN+rVV10": {"on_each_member's_sign": {"agree": 2, "disagree": 0}, "on_each_pair's_order": {"agree": 1, "disagree": 0}, "mean_difference": -0.55, "mean_absolute_difference_as_percent_of_the_mean_size": 12.6, "mean_absolute_difference_in_changes_between_members_as_percent_of_their_mean_size": 6.7}, "HSE06 against r²SCAN+rVV10": {"on_each_member's_sign": {"agree": 2, "disagree": 0}, "on_each_pair's_order": {"agree": 1, "disagree": 0}, "mean_difference": 1.1, "mean_absolute_difference_as_percent_of_the_mean_size": 25.1, "mean_absolute_difference_in_changes_between_members_as_percent_of_their_mean_size": 3.3}, "dielectric-dependent hybrid against r²SCAN+rVV10": {"on_each_member's_sign": {"agree": 2, "disagree": 0}, "on_each_pair's_order": {"agree": 1, "disagree": 0}, "mean_difference": 1.49, "mean_absolute_difference_as_percent_of_the_mean_size": 34.0, "mean_absolute_difference_in_changes_between_members_as_percent_of_their_mean_size": 16.7}}}]}